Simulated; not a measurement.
{"subject": "Diffusion of one Mo adatom on Al(111) with Zn in a quarter of its top layer", "series": ["Adatoms on Al(111) with Zn in a quarter of its top layer, in which the adatom changes", "Mo adatoms on Al(111), with a solute in a quarter of its top layer, in which the solute changes"], "substrate": "The cell has Al₆₀Zn₄ and one adatom, in 11.28 × 11.28 Å at 60°, and is 22.4 Å high. It was cut from the fcc crystal (a = 3.990 Å in r²SCAN+rVV10), with close-packed rows along x, and its lowest 32 atoms are held. The added element's arrangement is a chosen model, p(2×2), and wasn't compared with others, such as mixed, clustered or misfitted ones. The clean slab was relaxed in each semilocal method, also from one random shake, which found nothing lower by over 0.02 eV. No other reconstruction was tried, whatever the real face does.", "method": {"r²SCAN+rVV10": "Plane-wave PAW in our DFT code, with a cutoff of 450 eV (the middle of a smooth one), 3 × 3 k-points centred on Γ, Gaussian smearing of 0.15 eV extrapolated to zero, and a dipole correction. Spin is collinear, with a free moment. Each site and saddle is converged to 0.03 eV/Å on DFT's own forces, and each saddle's DFT curvature along its path is negative or nearly zero, unless a doubt says otherwise. Forces had an SCF tolerance of 1e-6 eV an atom, which is looser than the default. Each energy had the default, and the program's search for lower electronic states.", "PBEsol": "Converged in the same way at its own lattice constant (+0.6%), with a cutoff of 420 eV. r²SCAN+rVV10's points didn't give its barriers, so it had a search of its own, from those paths.", "RPBE": "Converged in the same way at its own lattice constant (+1.9%), with a cutoff of 420 eV. r²SCAN+rVV10's points didn't give its barriers, so it had a search of its own, from those paths.", "search": "The learned potential PET-MAD-S v1.6.0 and then PET-OMat-S v1.0.0, corrected to this case's 83 r²SCAN+rVV10 points, proposed the structures. From 9 unlike places it found 6 sites and traced 8 paths between sites, and 5 exchanges with one surface atom, of which DFT followed the lowest if it came within about 0.6 eV of the hops. Every energy here is DFT's, but which sites a saddle joins, and the stability of each point in other directions, rest on that corrected potential.", "left_out": "The energies have no zero-point or thermal part, and no spin–orbit coupling. The cell is neutral, and the surface has no defects but those named."}, "known_errors": ["No measurement on a strained, capped, alloyed or partly covered metal was compared. Against 87 measured barriers on flat faces, mostly of metals, r²SCAN+rVV10's median error is 26% (0.08 eV), more often too high than too low, which misses our mark of 20%. Between cases that share an adatom or a substrate and differ by over 0.1 eV, it has the right order in 169 of 186 pairs, with a mean error of 47% of the mean difference. The measurements have errors too, and those of different laboratories sometimes differ severalfold. On the 67 that all three have, the median errors are 25% in r²SCAN+rVV10, 26% in PBEsol and 19% in RPBE.", "Against 26 measured adsorption energies of metal atoms, nearly all on metals, r²SCAN+rVV10's median error is 26% (0.53 eV; always guessing the measured median gives 15%), and it binds too strongly in 21. That misses our mark of 10%.", "A harder search from other starts, begun on another potential, was made for 24 random cases of this sort. It changed none of 31 barriers by over 0.03 eV, and 2 more had a value in only one of the searches. Rearranged structures are only met by chance, and it met one over 0.1 eV below the usual search's lowest in 1 of those cases. In one its lowest site was 1.6 eV (20%) higher.", "In 15 random cases on flat metals, two more layers with a finer k-mesh and more vacuum changed barriers by a mean of 0.01 eV (2% of their mean size) and at most 0.03 eV, and adsorption energies by a mean of 0.04 eV (1% or less of their mean size) and at most 0.14 eV. In 1 case the larger cell gave no barrier. In one more the two cells' lowest sites were unlike structures, 2.8 eV apart.", "In 11 random cases on flat metals, a wider cell changed barriers by a mean of 0.01 eV (3% of their mean size) and at most 0.07 eV, and adsorption energies by a mean of 0.04 eV (1% of their mean size) and at most 0.11 eV. In one more the two cells' lowest sites were unlike structures, 1.1 eV apart."], "meanings": "An adsorption energy is from the clean slab and the free atom, and is negative where the atom binds. A barrier for hopping is the highest saddle on the lowest route that was found from the adatom's lowest site to a copy of it, less that site's energy. A structure counts as rearranged, and not as a site, if an atom of the slab has left its place, or if the adatom lies over 2 Å below where it would touch the slab from above (by covalent radii). In an exchange the adatom takes a surface atom's place, and that atom becomes the adatom. Its barrier also counts from the lowest site.", "doubts": ["Some of these results are doubtful; see the notes after them."], "energies_eV": {"barrier for hopping, in the easiest direction": {"r²SCAN+rVV10": 0.346, "PBEsol": 0.819, "RPBE": 0.432}, "barrier for exchange with a surface atom": {"PBEsol": 0.032, "RPBE": 0.009}, "adsorption energy": {"r²SCAN+rVV10": -2.842, "PBEsol": -4.16, "RPBE": -2.907}, "energy after an exchange, from the adatom's lowest site": {"r²SCAN+rVV10": -3.107}, "adsorption energy in the rearranged structure": {"r²SCAN+rVV10": -5.624}}, "not_found": ["r²SCAN+rVV10 has no barrier for exchange with a surface atom, as it didn't converge on a saddle at the top of the path."], "agreement_between_methods": ["The barrier for hopping spans 0.473 eV among these 3 methods, or 89% of their mean size.", "The adsorption energy spans 1.318 eV among these 3 methods, or 40% of their mean size.", "Of the easiest hop and exchange, exchange is lower in PBEsol and RPBE.", "They agree on the sign of each energy that more than one of them gives."], "second_code": "r²SCAN+rVV10 single points in VASP, on our DFT code's structures in that functional, at 600 eV and with its own PAW datasets, put the barrier for hopping in the easiest direction at 0.321 eV. That is -0.025 eV (-7%) from our DFT code's, and VASP's largest force on a free atom is 0.03 eV/Å.", "routes_in_r²SCAN+rVV10": {"barrier for hopping, in the easiest direction": "Routes of this height span the whole plane. On the corrected potential one of them has 5 moves, of 1.8, 0.9, 0.9, 1.8 and 1.3 Å, and advances by (-2.8, -4.9) Å."}, "sites_and_saddles_in_r²SCAN+rVV10": {"lowest site": {"nearest_neighbours_A": "1 Zn at 2.47, 2 Al at 2.52, 2 Al at 2.73, 1 Al at 2.76", "height_over_the_clean_slab's_outermost_atom_A": 1.01, "most_displaced_atom_of_the_slab": "Zn, by 1.25 Å, with its neighbours 2 Al at 2.44, 1 Mo at 2.47, 2 Al at 2.47 Å", "adatom's_Hirshfeld_moment_muB": 1.45, "cell's_moment_muB": 1.41, "change_in_the_work_function_eV": 0.0, "atoms_around_the_adatom_A": "Mo 0.00 0.00 0.00; Zn 0.00 -1.88 -1.60; Al 1.46 1.94 -0.67; Al -1.47 1.94 -0.67; Al -2.47 -0.67 -0.95; Al 2.47 -0.67 -0.95; Al 0.00 0.71 -2.67; Al 1.55 -3.47 -0.51; Al -1.55 -3.47 -0.51; Al 1.52 -1.55 -3.49; Al -1.52 -1.55 -3.49"}, "saddle of the hop": {"energy_over_the_lowest_site_eV": 0.346, "place": "0.2 Å from an hcp hollow (above an atom of the second layer)", "nearest_neighbours_A": "2 Al at 2.50, 1 Zn at 2.62", "height_over_the_clean_slab's_outermost_atom_A": 1.69, "most_displaced_atom_of_the_slab": "Al, by 0.27 Å", "adatom's_Hirshfeld_moment_muB": 3.03, "cell's_moment_muB": 2.67, "change_in_the_work_function_eV": -0.27, "adatom's_rough_share_of_the_motion_along_the_path": 0.53, "atoms_around_the_adatom_A": "Mo 0.00 0.00 0.00; Al 0.21 -1.77 -1.76; Al -1.42 1.09 -1.75; Zn 1.74 1.03 -1.67; Al -2.53 -1.44 -1.48; Al 3.01 -1.48 -1.61; Al 0.21 3.39 -1.62; Al 0.19 0.12 -3.93"}, "end of the exchange": {"energy_over_the_lowest_site_eV": -3.107, "nearest_neighbours_A": "1 Zn at 2.48, 3 Al at 2.69, 6 Al at 2.77", "height_over_the_clean_slab's_outermost_atom_A": -0.14, "most_displaced_atom_of_the_slab": "Zn, by 2.39 Å, with its neighbours 1 Mo at 2.48 Å", "place": "in the place of the atom that it pushed out", "adatom's_Hirshfeld_moment_muB": 0.0, "change_in_the_work_function_eV": -0.32, "atoms_around_the_adatom_A": "Mo 0.00 0.00 0.00; Zn 0.00 0.01 2.48; Al 0.00 1.61 -2.16; Al -1.39 -0.80 -2.16; Al 1.39 -0.80 -2.16; Al -1.39 2.39 0.12; Al -1.37 -2.40 0.11; Al -2.76 0.01 0.12; Al 1.37 -2.40 0.12; Al 1.39 2.39 0.12; Al 2.77 0.01 0.12; Al -2.85 1.64 -2.21; Al 0.00 -3.29 -2.21; Al 2.85 1.64 -2.21"}, "other site 1": {"energy_over_the_lowest_site_eV": 0.282, "place": "a bridge", "nearest_neighbours_A": "2 Al at 2.50, 1 Al at 2.73, 1 Zn at 2.81", "height_over_the_clean_slab's_outermost_atom_A": 1.79, "most_displaced_atom_of_the_slab": "Al, by 0.36 Å", "adatom's_Hirshfeld_moment_muB": 2.9, "cell's_moment_muB": 2.75, "change_in_the_work_function_eV": -0.31, "atoms_around_the_adatom_A": "Mo 0.00 0.00 0.00; Al 0.77 -1.45 -1.88; Al -0.87 1.40 -1.88; Al -1.99 -1.15 -1.49; Zn 1.99 1.15 -1.61; Al 0.67 0.39 -4.08; Al 3.58 -1.28 -1.77; Al 0.68 3.74 -1.77"}, "other site 2": {"energy_over_the_lowest_site_eV": 0.297, "place": "an fcc hollow (above no atom of the second layer)", "nearest_neighbours_A": "3 Al at 2.58", "height_over_the_clean_slab's_outermost_atom_A": 1.98, "most_displaced_atom_of_the_slab": "Al, by 0.08 Å", "adatom's_Hirshfeld_moment_muB": 3.36, "cell's_moment_muB": 3.31, "change_in_the_work_function_eV": -0.39, "atoms_around_the_adatom_A": "Mo 0.00 0.00 0.00; Al -1.47 -0.85 -1.94; Al 0.00 1.70 -1.93; Al 1.48 -0.85 -1.94; Zn -2.84 1.64 -2.00; Zn 0.00 -3.28 -2.00; Zn 2.84 1.64 -2.00"}, "rearranged structure": {"energy_over_the_lowest_site_eV": -2.783, "nearest_neighbours_A": "1 Al at 2.52, 1 Al at 2.64, 2 Al at 2.68, 1 Al at 2.72, 1 Al at 2.74, 2 Al at 2.75, 1 Al at 2.76", "height_over_the_clean_slab's_outermost_atom_A": -0.19, "most_displaced_atom_of_the_slab": "Zn, by 2.98 Å, with its neighbours 1 Al at 2.60, 1 Al at 2.68, 1 Al at 2.73, 1 Zn at 2.73, 2 Al at 2.77, 1 Al at 2.78, 1 Al at 2.82, 1 Al at 2.86, 1 Mo at 3.06 Å", "adatom's_Hirshfeld_moment_muB": 0.03, "cell's_moment_muB": 0.09, "change_in_the_work_function_eV": 0.07, "atoms_around_the_adatom_A": "Mo 0.00 0.00 0.00; Al -0.64 1.25 2.09; Al 1.36 -0.76 -2.14; Al -1.45 -0.73 -2.13; Al -0.07 1.67 -2.10; Al 1.34 -2.36 0.20; Al 2.73 0.05 0.17; Al -1.41 -2.35 0.18; Al 1.29 2.43 0.17; Al -2.75 0.13 0.18; Zn -1.56 2.63 0.09; Al -0.05 -3.21 -2.15; Al 2.79 1.70 -2.15; Al -2.90 1.72 -2.16"}}, "in_the_other_searches": {"PBEsol": {"lowest site": {"nearest_neighbours_A": "1 Zn at 2.46, 2 Al at 2.48, 3 Al at 2.69", "size_of_the_adatom's_moment_muB": 0.0}, "saddle of the easiest hop": {"place": "0.3 Å from a bridge", "nearest_neighbours_A": "1 Al at 2.38, 1 Al at 2.46, 1 Zn at 2.65, 1 Al at 2.65", "size_of_the_adatom's_moment_muB": 1.07}}, "RPBE": {"lowest site": {"nearest_neighbours_A": "1 Al at 2.50, 1 Al at 2.51, 1 Zn at 2.57, 1 Al at 2.61, 1 Al at 2.66, 1 Al at 2.69", "size_of_the_adatom's_moment_muB": 0.0}, "saddle of the easiest hop": {"place": "0.4 Å from a bridge", "nearest_neighbours_A": "1 Zn at 2.49, 1 Al at 2.55, 1 Al at 2.64, 1 Al at 2.77", "size_of_the_adatom's_moment_muB": 2.22}}}, "clean_surface": {"work_function_eV": {"r²SCAN+rVV10": 4.08, "PBEsol": 4.04, "RPBE": 3.88}, "top_layer's_d_band_centre_from_the_Fermi_level_eV": {"r²SCAN+rVV10": {"Zn": -7.61}}}, "free_atom": {"moment_muB": {"r²SCAN+rVV10": 6.0, "PBEsol": 6.0, "RPBE": 6.0}}, "notes_on_the_results": {"doubts": ["r²SCAN+rVV10 converged on a lower saddle than the one given, which the search's last paths don't include, so it may have missed a lower route.", "r²SCAN+rVV10 converged on a lower minimum than the one given, which the search's last paths don't include, so it may have missed a lower site.", "The search met a structure in which the atom has gone beneath the surface, or displaced or reacted with its atoms, and which is 2.78 eV lower in r²SCAN+rVV10, 2.49 eV lower in PBEsol and 2.42 eV lower in RPBE. So any barriers are those of a metastable adatom, and the barrier to that structure, which wasn't calculated, may be lower.", "In PBEsol and RPBE a path between sites that is lower than the hop leads down into a rearranged structure, on the corrected potential. It wasn't counted as a hop, so the atom may well sink or react before it hops, and no rates are given.", "At the lowest site one of the slab's atoms has moved by 1.3 Å, so the adatom is partly embedded or the surface has buckled under it.", "The methods give the adatom unlike spins at its lowest site, with 1.4 μB in r²SCAN+rVV10, 0.0 μB in PBEsol and 0.0 μB in RPBE."]}, "run_times": ["r²SCAN+rVV10 relaxation of a bulk metal in our DFT code (1 atoms): 7 s on 8 vCPUs (AMD EPYC).", "r²SCAN+rVV10 relaxation of a clean slab in our DFT code (64 atoms): 90 s on 16 vCPUs (AMD EPYC).", "search for sites and paths on the learned potential PET-MAD-S v1.6.0 (65 atoms): 643 s on 8 vCPUs (AMD EPYC).", "r²SCAN+rVV10 single points that steer the search in our DFT code, 15 runs (65 atoms): 41 to 196 s each on 16 vCPUs (AMD EPYC, AMD EPYC 9755, Intel Xeon).", "search for sites and paths on the learned potential PET-OMat-S v1.0.0, corrected to the DFT points so far, 11 runs (65 atoms): 313 to 3,527 s each on 8 vCPUs (AMD EPYC, Intel Xeon).", "r²SCAN+rVV10 points that settle a minimum, and its search for lower states, in our DFT code, 8 runs (65 atoms): 130 to 1,138 s each on 16 vCPUs (AMD EPYC, Intel Xeon).", "r²SCAN+rVV10 points that settle a saddle, and its search for lower states, in our DFT code, 7 runs (65 atoms): 135 to 503 s each on 16 vCPUs (AMD EPYC, Intel Xeon).", "r²SCAN+rVV10 single point of a clean slab, with the search for lower states, in our DFT code (64 atoms): 184 s on 16 vCPUs (Intel Xeon 6975P-C).", "r²SCAN+rVV10 states of a free atom in our DFT code (1 atoms): 25 s on 8 vCPUs (AMD EPYC).", "r²SCAN+rVV10 single points for the adatom's vibrations in our DFT code, 2 runs (65 atoms): 288 to 345 s each on 16 vCPUs (AMD EPYC 9755).", "PBEsol relaxation of a bulk metal in our DFT code (1 atoms): 5 s on 8 vCPUs (AMD EPYC).", "PBEsol relaxation of a clean slab in our DFT code, 2 runs (64 atoms): 21 to 121 s each on 16 vCPUs (AMD EPYC, Intel Xeon).", "PBEsol single point of a clean slab, with the search for lower states, in our DFT code (64 atoms): 141 s on 16 vCPUs (Intel Xeon).", "PBEsol states of a free atom in our DFT code (1 atoms): 10 s on 8 vCPUs (AMD EPYC).", "PBEsol points that settle a minimum, and its search for lower states, in our DFT code, 6 runs (65 atoms): 136 to 520 s each on 16 vCPUs (AMD EPYC, Intel Xeon).", "PBEsol points that settle a saddle, and its search for lower states, in our DFT code, 7 runs (65 atoms): 174 to 477 s each on 16 vCPUs (AMD EPYC, Intel Xeon).", "PBEsol single points that steer the search in our DFT code, 14 runs (65 atoms): 49 to 122 s each on 16 vCPUs (AMD EPYC, Intel Xeon).", "search for sites and paths on the learned potential PET-OMat-S v1.0.0, corrected to the DFT points so far, 5 runs (65 atoms): 264 to 818 s each on 16 vCPUs (AMD EPYC, Intel Xeon).", "RPBE relaxation of a bulk metal in our DFT code (1 atoms): 6 s on 8 vCPUs (AMD EPYC).", "RPBE relaxation of a clean slab in our DFT code, 2 runs (64 atoms): 21 to 76 s each on 16 vCPUs (Intel Xeon).", "RPBE single point of a clean slab, with the search for lower states, in our DFT code (64 atoms): 123 s on 16 vCPUs (AMD EPYC).", "RPBE states of a free atom in our DFT code (1 atoms): 9 s on 8 vCPUs (AMD EPYC).", "RPBE points that settle a minimum, and its search for lower states, in our DFT code, 7 runs (65 atoms): 84 to 412 s each on 16 vCPUs (AMD EPYC, Intel Xeon).", "RPBE points that settle a saddle, and its search for lower states, in our DFT code, 7 runs (65 atoms): 151 to 376 s each on 16 vCPUs (AMD EPYC, Intel Xeon).", "RPBE single points that steer the search in our DFT code, 9 runs (65 atoms): 41 to 116 s each on 16 vCPUs (AMD EPYC, AMD EPYC 9755, Intel Xeon Platinum 8375C)."]}